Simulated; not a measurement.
{"formula": "C2H9GeNO", "space_group": "Pnma", "property": "Bader charges", "method": {"name": "r²SCAN+rVV10, with Bader's analysis of the density", "program": "our DFT code", "known_error": "In our tests on over 100 crystals, our DFT code's and VASP's mean charges of an element differed by 0.01 e in the median, and by about 0.3 e at most, in perchlorates, where our DFT code's match a calculation with all the electrons."}, "notes": ["Sites are numbered by element in the order of the structure's list, and are given only where an element's atoms differ by 0.05 e or more.", "A Bader charge is not an oxidation state: in a salt it's usually smaller, and in an alloy it also counts how the atoms share the space.", "Our own script averages the atoms' charges, and gives any maximum of the density on a bond between two like atoms of a non-metal or metalloid to those atoms.", "The remaining notes are on the crystal's structure and ground state.", "In a crystal of molecules, the gap in r²SCAN+rVV10 was typically 35 to 45% narrower than by G₀W₀ in our tests."], "values": {"mean_charges_e": {"N": -0.61, "H": -0.09, "Ge": 1.66, "C": 0.34, "O": -0.87}, "charges_of_unlike_sites_e": {"H1": -0.34, "H2": -0.32, "H3": 0.02, "H4": 0.03, "H5": 0.02}, "mean_basin_volumes_Å3": {"N": 11.0, "H": 8.2, "Ge": 13.2, "C": 9.0, "O": 13.8}}, "structure": {"cell": {"a": 7.913, "b": 9.465, "c": 6.941}, "sites": [["N", "4c", 0.244, 0.25, 0.1089], ["H", "4c", 0.1302, 0.25, 0.5773], ["H", "8d", 0.0123, 0.6152, 0.1448], ["H", "8d", 0.0414, 0.6198, 0.661], ["H", "8d", 0.2013, 0.6202, 0.8411], ["H", "8d", 0.2379, 0.5309, 0.6204], ["Ge", "4c", 0.0725, 0.25, 0.7863], ["C", "8d", 0.1784, 0.6231, 0.686], ["O", "4c", 0.2796, 0.25, 0.9034]], "relaxed_in": "r²SCAN+rVV10", "starting_structure": "a measured one from the Crystallography Open Database"}, "ground_state": {"method": "r²SCAN+rVV10", "program": "our DFT code", "energy_above_hull_meV_per_atom": 333, "magnetic_order": "none"}, "notes_on_the_results": {"notes": ["The remaining notes are on the crystal's structure and ground state.", "Its volume ends 7% smaller than in the measured structure from which it began. The calculation leaves out thermal and zero-point expansion."]}, "run_times": {"this_property": ["Our DFT code, r²SCAN+rVV10 single point with Bader charges (56 atoms, 72 k-points): 23 s on 16 vCPUs (Intel Xeon)."]}}